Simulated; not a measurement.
{"formula": "GaP", "space_group": "P6_3mc", "property": "point defect", "of": {"defect": "P on Ga's site"}, "method": {"name": "r²SCAN supercell at one k-point, searched from several starting structures in PBEsol, corrected for its size, and set against HSE06's band edges", "program": "VASP 6.6.1, with our DFT code for the band edges and the permittivity, and pydefect 0.10.1 for the correction", "known_error": "This sort of defect wasn't checked systematically, but donors' levels deeper than 0.1 eV were 0.4 eV from measured ones on average, and anion vacancies' 0.6 eV; formation energies were 0.5 eV off for Schottky and Frenkel pairs, nearly all in halides, and a like calculation of neutral oxygen vacancies was 0.8 eV off."}, "notes": ["Charges from +2 to −2 were calculated, in a supercell of 48 atoms whose images lie 10.0 Å apart. There, at one mean-value k-point, away from Γ, VASP relaxed 19 defect structures with PBEsol, and then, with r²SCAN, the best at each charge that the defect held. A relaxation stops, often at its first step in the second functional, once it is predicted to gain under 4 meV more in the first or 8 meV in the second, and that gain is counted. One that runs out of steps may have up to 50 meV left. The size correction (after Kumagai and Oba) uses a static permittivity of 10.9 to 11.6 by axis.", "The remaining notes are on the crystal's structure and ground state.", "The gap in r²SCAN is typically 20 to 30% too narrow, by our tests."], "caution": "Some of these results are doubtful; see the notes after them.", "structure": {"cell": {"a": 3.844, "c": 6.334}, "sites": [["Ga", "2b", "1/3", "2/3", 0], ["P", "2b", "1/3", "2/3", 0.3739]], "relaxed_in": "r²SCAN", "starting_structure": "a calculated one from the Open Quantum Materials Database"}, "values": {"host_band_gap_eV": 2.17, "stable_charges": [2, 1, 0, -1], "transition_levels": [{"charges": "+2/+1", "above_valence_band_eV": 0.85, "below_conduction_band_eV": 1.31}, {"charges": "+1/0", "above_valence_band_eV": 0.97, "below_conduction_band_eV": 1.19}, {"charges": "0/-1", "above_valence_band_eV": 1.8, "below_conduction_band_eV": 0.36}], "formation_energy_with_fermi_level_at_valence_band_top_eV": {"+2": 0.11, "+1": 0.96, "0": 1.94, "-1": 3.74}, "formation_energy_with_fermi_level_in_mid_gap_eV": 1.94, "growth_for_these_energies": {"favours_the_defect": "most", "chemical_potentials_from_elements_at_0_K_eV": {"P": 0.0, "Ga": -1.03}, "in_equilibrium_with": ["elemental P"]}, "opposite_growth": {"chemical_potentials_from_elements_at_0_K_eV": {"P": -1.03, "Ga": 0.0}, "in_equilibrium_with": ["elemental Ga"], "adds_to_formation_energy_eV": 2.06}, "unpaired_electrons": {"+2": 0, "+1": 1, "0": 0, "-1": 1}, "capture_of_a_carrier": {"charge_before": 1, "captures": "electron", "zero_phonon_line_eV": 1.19, "relaxation_energy_eV": 0.45, "mean_phonon_energy_meV": 24, "huang_rhys_factor": 18.7, "classical_barrier_to_nonradiative_capture_eV": 0.31, "emission_peak_if_radiative_eV": 0.74, "emission_width_at_300_K_eV": 0.37}}, "ground_state": {"method": "r²SCAN", "program": "our DFT code", "energy_above_hull_meV_per_atom": 10, "magnetic_order": "none"}, "notes_on_the_results": {"notes": ["Aligned by the mean electrostatic potential, HSE06's valence-band top lies 0.24 eV below r²SCAN's, and its conduction-band bottom 0.19 eV above r²SCAN's, whose gap is 1.73 eV with the supercell's settings. Unless it is said below, a deep level stays put while those edges move, so its depth changes by that edge's shift.", "At a charge of +2, it has 4 P at 2.23 to 2.26 Å, where Ga had 4 P at 2.36 Å. At a charge of +1, with one unpaired electron and 80% of the atoms' spin on five P, it has 4 P at 2.29 to 2.35 Å, where Ga had 4 P at 2.36 Å. At a charge of 0, it has 3 P at 2.20 to 2.24 Å, where Ga had 4 P at 2.36 Å (of which 1 P is now 3.50 Å away), and lies 1.3 Å off the site. At a charge of −1, with one unpaired electron and 37% of the atoms' spin on one P, it has 3 P at 2.29 Å, where Ga had 4 P at 2.36 Å (of which 1 P is now 3.24 Å away), and lies 1.0 Å off the site.", "At a charge of +1 the defect can capture an electron from the conduction-band bottom, which frees 1.19 eV. The atoms then move, by 7.6 amu^½ Å in mass-weighted distance, and give 0.45 eV to phonons, so the emission peaks at 0.74 eV. Of that relaxation, 0.03 eV is the correction for the cell's size, mostly for the ions' polarisation beyond it. The motion and its forces are only those within the cell. By the forces that set off that motion, the phonons' mean energy is 24 meV, and so the Huang–Rhys factor is 19. That makes the band 0.24 eV wide at half its height in the cold, and 0.37 eV at 300 K. The two states' parabolas cross 0.31 eV up, which is the classical barrier to capture without light. Any error in HSE06's gap passes into these energies. Stiff modes rule the phonons' mean energy, so the Huang–Rhys factor is a lower bound. In our tests in GaN, this method's emission peaks were 0.15 to 0.9 eV too low.", "These numbers aren't settled, and are only for information. With the Fermi level at the valence-band top, the formation energy came out at 5.99 eV at a charge of −2.", "The charge +1 is stable by only 0.06 eV, which is within this method's error, so it may not be stable at all. Only the nearest neighbours are listed, so longer bonds may be left out.", "The remaining notes are on the crystal's structure and ground state.", "The crystal lies 10 meV per atom above another structure of this formula, a measured one (COD 9008846) in space group F-43m."]}, "run_times": {"this_property": ["Our DFT code, r²SCAN single point (4 atoms, 144 k-points): 5 s on 4 vCPUs (Intel Xeon Platinum 8375C).", "Our DFT code, HSE06 single point with band energies (4 atoms, 144 k-points, bands at 2 k-points): 13 s on 16 vCPUs (AMD EPYC).", "Our DFT code, r²SCAN single point with band energies (4 atoms, 320 k-points, bands at 4 k-points): 5 s on 4 vCPUs (AMD EPYC).", "Our DFT code, r²SCAN DFPT Γ-point phonons, permittivity and Born charges with their ground state (4 atoms, 245 k-points, 600-point k-mesh for the density and further k-points of its own for the field's response): 34 s on 4 vCPUs (AMD EPYC).", "pydefect, finite-size charge corrections, 19 runs: 2 to 3 s each on 4 vCPUs (AMD EPYC), summing to 44 s.", "Its runs, timed or not, include those on the perfect crystal, and any on an element, but not those behind its hull of competing phases."]}}